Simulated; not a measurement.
{"formula": "K2Na2Eu4Nb2O13", "space_group": "C2/c", "property": "a calculation that gave no result", "of": {"calculation": "magnetocrystalline anisotropy", "settings": {"functional": "r2SCAN", "self-consistent": true}}, "method": {"name": "magnetocrystalline anisotropy, for the crystal as relaxed in r²SCAN", "program": "dft"}, "notes": ["The remaining notes are on the crystal's structure and ground state.", "r²SCAN puts Eu's filled 4f levels too high, which narrows the gap of a compound of divalent Eu or closes it, and its volume can be 5% too small. It also binds trivalent Eu too weakly, by about 0.6 eV for each Eu atom beyond its usual error, in our test against measurement.", "Beside the open 4f shell of trivalent Ce, Eu or Yb, the gap in r²SCAN usually opens at the 4f levels, and was 4 to 8 times too narrow in our tests on five oxides.", "r²SCAN can choose the wrong magnetic order, or give one to a crystal that really has none."], "caution": "The crystal's structure or ground state is in some doubt; see the notes after the results.", "structure": {"cell": {"a": 24.123, "b": 5.656, "c": 11.198, "beta": 116.62}, "sites": [["K", "8f", 0.2495, 0.0493, 0.1334], ["Na", "8f", 0.1584, 0.4648, 0.5234], ["Eu", "8f", 0.0627, 0.0414, 0.9486], ["Eu", "8f", 0.0627, 0.4663, 0.6744], ["Nb", "8f", 0.1513, 0.0318, 0.2824], ["O", "4e", 0, 0.7418, 0.25], ["O", "8f", 0.001, 0.2509, 0.4786], ["O", "8f", 0.1021, 0.23, 0.342], ["O", "8f", 0.1308, 0.1915, 0.6377], ["O", "8f", 0.1319, 0.2737, 0.1415], ["O", "8f", 0.1339, 0.2276, 0.8756], ["O", "8f", 0.2358, 0.0593, 0.3765]], "relaxed_in": "r²SCAN", "starting_structure": "a measured one from the Crystallography Open Database"}, "ground_state": {"method": "r²SCAN", "program": "dft", "energy_above_hull_meV_per_atom": 0, "magnetic_order": "ferromagnetic", "kind_of_order_is_decided_in_this_method": false}, "notes_on_the_results": {"notes": ["The anisotropy is not settled, since the spins' response to spin–orbit coupling comes out unstable. An unstable response may be the method's fault, or the calculated collinear order may be no minimum.", "The remaining notes are on the crystal's structure and ground state.", "Its Eu has a moment of about 6 μB, which marks it as trivalent, or nearly so. The real trivalent ion has no moment in its ground state, since its orbital moment, which is left out here, cancels its spin. r²SCAN also puts its one empty majority-spin 4f level at or just above the Fermi level, which closes any real gap or makes it far too narrow.", "The magnetic order is undecided, since the lowest states are too close to rank with confidence."]}, "run_times": {"this_calculation": ["r²SCAN single point with force-theorem magnetic anisotropy, stopped by an error, 3 runs (46 atoms, 36 k-points, spin-polarised): 2.5 to 12 min each on 16 vCPUs, summing to 23 min."]}}